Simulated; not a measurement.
{"formula": "Th3Sb4", "space_group": "I-43d", "property": "lattice thermal conductivity", "of": {"temperature_K": 600}, "method": {"name": "the phonons' Boltzmann equation with three-phonon, four-phonon and isotope scattering, and wave-like tunnelling between branches, on forces from r²SCAN+rVV10", "program": "The DFT code, phono3py 4.13 and FourPhonon 1.3, with our own scripts for the force constants", "known_error": "In our test of r²SCAN near 300 K on 44 crystals that are bonded in three dimensions, it lay typically 13% above single crystals' measured values and 50% above polycrystals', and one in ten was off by a factor of 2."}, "notes": ["The conductivity is a mean over directions, for the perfect lattice as it is at 0 K, whether or not that survives to this temperature.", "The force constants were fitted to the forces in 56 randomly displaced supercells, without the long-range forces of Born charges, for which the crystal's gap in r²SCAN+rVV10 is too narrow.", "The strongest bonds set the cubic forces' share, which says little of a loosely held atom.", "The carriers' medians are weighted by the heat that each mode carries, and that of the free path needn't be the product of the other two. These medians follow whichever modes still carry the heat, so more scattering can raise them.", "Branches are counted from the lowest at each wavevector.", "The phonons' mesh has 729 wavevectors, and a listed mode's share of the heat is that of all its equivalent wavevectors together. The modes nearest Γ also stand for the longer waves that the mesh misses, so their shares, and those of the lowest frequencies, depend on the mesh.", "Tunnelling between branches is in the conductivity, and is left out of the shares of the heat and of the medians.", "Wavevectors q are in the reciprocal axes of the conventional cell.", "The vibrations are calculated without spin–orbit coupling, which can shift them with such heavy atoms.", "The remaining notes are on the crystal's structure and ground state.", "The ground state's two gaps alone don't show whether spin–orbit coupling has inverted the bands.", "With spin–orbit coupling a gap in r²SCAN+rVV10 is usually too narrow, unless the bands are inverted, so it needn't be nearer the real one than the gap without."], "caution": "The crystal's structure or ground state is in some doubt; see the notes after the results.", "structure": {"cell": {"a": 9.423}, "sites": [["Th", "12a", 0.375, 0, 0.25], ["Sb", "16c", 0.0794, 0.0794, 0.0794]], "relaxed_in": "r²SCAN+rVV10", "starting_structure": "a measured one from the Crystallography Open Database"}, "values": {"conductivity_W_per_m_K": 1.6, "isotopically_pure_conductivity_W_per_m_K": 1.6, "conductivity_in_100_nm_grains_W_per_m_K": 1.3, "frequency_below_which_heat_is_carried_in_100_nm_grains_cm-1": {"50%": 48, "90%": 91}, "percent_of_heat_by_the_lowest_three_branches_in_100_nm_grains": 63, "lattice_thermal_diffusivity_mm2_per_s": 1.2, "isochoric_heat_capacity_MJ_per_m3_K": 1.38, "heat_carriers": {"median_free_path_nm": 16, "median_speed_km_per_s": 1.8, "median_lifetime_ps": 8.6, "percent_of_heat_capacity_that_carries_half_the_heat": 1.9}, "frequency_below_which_heat_is_carried_cm-1": {"50%": 44, "90%": 88}, "percent_of_heat_by_frequency_cm-1": {"0 to 20": 8, "20 to 30": 12, "30 to 40": 22, "40 to 50": 17, "50 to 60": 13, "60 to 70": 7, "70 to 80": 5, "80 to 90": 7, "90 to 100": 4, "over 100": 4}, "percent_of_heat_by_branch": {"1": 22, "2": 18, "3": 29, "4": 2, "5": 2, "6": 1, "7 to 42": 25}, "modes_that_carry_the_most_heat": [{"branch": 3, "at": "q = (2/9, 1/9, 1/9)", "equivalent_wavevectors": 24, "frequency_cm-1": 37, "speed_km_per_s": 3.7, "lifetime_ps": 18, "percent_of_heat": 7.6}, {"branch": 3, "at": "q = (1/9, 1/9, 0)", "equivalent_wavevectors": 12, "frequency_cm-1": 22, "speed_km_per_s": 3.8, "lifetime_ps": 20, "percent_of_heat": 6.2}, {"branch": 3, "at": "q = (1/3, 2/9, 1/9)", "equivalent_wavevectors": 48, "frequency_cm-1": 55, "speed_km_per_s": 3.2, "lifetime_ps": 8.2, "percent_of_heat": 4.3}, {"branch": 1, "at": "q = (1/9, 1/9, 0)", "equivalent_wavevectors": 12, "frequency_cm-1": 12, "speed_km_per_s": 2.1, "lifetime_ps": 45, "percent_of_heat": 4.0}, {"branch": 3, "at": "q = (1/3, 1/9, 0)", "equivalent_wavevectors": 24, "frequency_cm-1": 48, "speed_km_per_s": 3.5, "lifetime_ps": 9.4, "percent_of_heat": 3.2}, {"branch": 3, "at": "q = (2/9, 2/9, 0)", "equivalent_wavevectors": 12, "frequency_cm-1": 42, "speed_km_per_s": 3.6, "lifetime_ps": 13, "percent_of_heat": 2.4}, {"branch": 2, "at": "q = (1/9, 1/9, 0)", "equivalent_wavevectors": 12, "frequency_cm-1": 13, "speed_km_per_s": 2.3, "lifetime_ps": 20, "percent_of_heat": 2.2}, {"branch": 1, "at": "q = (4/9, 1/3, 1/9)", "equivalent_wavevectors": 48, "frequency_cm-1": 40, "speed_km_per_s": 1.7, "lifetime_ps": 12, "percent_of_heat": 1.7}], "heat_capacity_weighted_anharmonic_linewidth_percent_of_frequency": 1.4, "cubic_forces_at_classical_thermal_displacements_percent_of_harmonic": 22, "four_phonon_percent_of_heat_carrying_phonons_scattering": 9, "tunnelling_percent_of_conductivity": 13}, "ground_state": {"method": "r²SCAN+rVV10", "program": "dft", "energy_above_hull_meV_per_atom": 0, "magnetic_order": "none"}, "notes_on_the_results": {"notes": ["The conductivity would be 9% higher without four-phonon scattering, and unchanged in the relaxation-time approximation.", "Our own correction for the longest sound waves, which phono3py's mesh samples poorly, gives 7% of the conductivity.", "The grains' walls are taken to scatter every phonon. The conductivity in grains includes 0.20 W/(m K) of tunnelling, which was calculated again with the walls' scattering added to the modes' widths.", "Tunnelling isn't calculated again for the mean values without four-phonon scattering and with one isotope of each element, but is held at 0.20 W/(m K).", "By the fitted force constants, the lowest optical mode at Γ is 71 cm⁻¹, with 60% of its kinetic energy on Th and 40% on Sb; and the lowest mode of the waves that double the cell, at N, is 48 cm⁻¹, moving the atoms mostly across the wavevector, with 63% of its kinetic energy on Th and 37% on Sb. A mode can be low because its atoms are heavy, so these shares needn't show which atom is held most loosely.", "A separate calculation of its harmonic spectrum, by frozen waves, found no imaginary mode at its own wavevectors.", "The remaining notes are on the crystal's structure and ground state.", "In r²SCAN+rVV10, a gap as narrow as this crystal's is often half the real one, or less."]}, "run_times": {"this_property": ["Drawing of randomly displaced supercells: 1 s on 4 vCPUs (AMD EPYC).", "r²SCAN+rVV10 single point, 60 runs: from 20 s (42 atoms, 18 k-points) to 4.0 min (70 atoms, 36 k-points) on 16 vCPUs (AMD EPYC), summing to 63 min.", "phono3py and FourPhonon, phonon Boltzmann transport with three-phonon scattering and randomly sampled four-phonon processes, after a fit of force constants to given forces (14 atoms, 729 three-phonon q-points): 1.9 min on 16 vCPUs (AMD EPYC).", "Together these used 17 vCPU-hours."]}}